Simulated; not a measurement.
{"formula": "Cs4MnSbCl12", "space_group": "P4/mmm", "property": "electric field gradients and quadrupole couplings", "method": {"name": "r²SCAN+U+rVV10 (U = 1.7 eV on Mn)", "program": "dft", "known_error": "In our tests on 74 crystals, none a known magnet or with a U, 83 quadrupole couplings lay typically 10% from the measured ones, but small ones can be far off, and in four salts with nearly degenerate d orbitals Fe's Mössbauer splittings were mostly 1.6 to 3 times too large."}, "notes": ["The gradients are for atoms at rest. Vzz is the tensor's principal value of largest size. A coupling is the size of eQVzz/h, for the isotope's tabulated quadrupole moment Q (Stone, IAEA, INDC(NDS)-0833, 2021). A site's number counts its element's sites in the structure's order.", "Spin–orbit coupling is left out, which can move the gradients at and beside Sb. In our tests it moved some heavy elements' by next to nothing, and Bi's in Bi₂Se₃ by over half.", "The gradients are those of the magnetic state, whose order, uneven filling of the orbitals or slight distortion can give a site a gradient or an asymmetry that the structure's symmetry forbids. Where it makes a site's atoms differ, the largest is given. An NQR line leaves out the hyperfine field of that order, which would split it.", "The remaining notes are on the crystal's structure and ground state.", "In our tests on five chlorides and bromides, the gap in r²SCAN with a U was up to 1.5 eV too narrow.", "r²SCAN+U+rVV10 can choose the wrong magnetic order, or give one to a crystal that really has none."], "caution": "The crystal's structure or ground state is in some doubt; see the notes after the results.", "values": {"sites": {"Cs": {"Vzz_1e21_V_per_m2": -2.31, "asymmetry": 0.44, "isotope": "133Cs", "quadrupole_coupling_size_MHz": 0.192, "highest_NQR_line_MHz": 0.04}, "Mn": {"Vzz_1e21_V_per_m2": 6.84, "asymmetry": 0.0, "isotope": "55Mn", "quadrupole_coupling_size_MHz": 54.6, "highest_NQR_line_MHz": 16.4}, "Sb": {"Vzz_1e21_V_per_m2": -3.31, "asymmetry": 0.0, "isotope": "121Sb", "quadrupole_coupling_size_MHz": 43.4, "highest_NQR_line_MHz": 13.0}, "Cl1": {"Vzz_1e21_V_per_m2": 16.7, "asymmetry": 0.0, "Vzz_axis": "along c (towards a neighbouring Mn)", "isotope": "35Cl", "quadrupole_coupling_size_MHz": 33.0, "highest_NQR_line_MHz": 16.5}, "Cl2": {"Vzz_1e21_V_per_m2": 25.2, "asymmetry": 0.0, "Vzz_axis": "along c (towards a neighbouring Sb)", "isotope": "35Cl", "quadrupole_coupling_size_MHz": 49.7, "highest_NQR_line_MHz": 24.9}, "Cl3": {"Vzz_1e21_V_per_m2": 9.16, "asymmetry": 0.0, "Vzz_axis": "at right angles to c (towards a neighbouring Mn)", "isotope": "35Cl", "quadrupole_coupling_size_MHz": 18.1, "highest_NQR_line_MHz": 9.05}, "Cl4": {"Vzz_1e21_V_per_m2": 23.2, "asymmetry": 0.03, "Vzz_axis": "at right angles to c (towards a neighbouring Sb)", "isotope": "35Cl", "quadrupole_coupling_size_MHz": 45.9, "highest_NQR_line_MHz": 23.0}}}, "structure": {"cell": {"a": 7.315, "c": 9.98}, "sites": [["Cs", "4i", 0, 0.5, 0.2269], ["Mn", "1a", 0, 0, 0], ["Sb", "1d", 0.5, 0.5, 0.5], ["Cl", "2g", 0, 0, 0.2312], ["Cl", "2h", 0.5, 0.5, 0.2609], ["Cl", "4j", 0.238, 0.238, 0], ["Cl", "4k", 0.2669, 0.2669, 0.5]], "relaxed_in": "r²SCAN+U+rVV10 (U = 1.7 eV on Mn)", "starting_structure": "a guess, made by putting other elements into another crystal's structure, and relaxing or resizing it with learned potentials"}, "ground_state": {"method": "r²SCAN+U+rVV10", "program": "dft", "energy_above_hull_meV_per_atom": 0, "magnetic_order": "antiferromagnetic"}, "notes_on_the_results": {"notes": ["By Löwdin's projections, Cl1's p orbital along the axis of Vzz holds 1.66 electrons, and the two across it 1.89 each on average; Cl2's p orbital along the axis of Vzz holds 1.48 electrons, and the two across it 1.89 each on average; Cl4's p orbital along the axis of Vzz holds 1.52 electrons, and the two across it 1.90 each on average. These counts move charge from anions to cations, so they compare only between sites with like neighbours, and to about 0.03 electron. In our tests such counts followed large changes of a gradient, but not always those of about 10%.", "The remaining notes are on the crystal's structure and ground state.", "The spins lie 7.3 Å or more apart and hardly couple, so they would be paramagnetic at all but the lowest temperatures.", "The electrons with a U may settle in several states, and this is the lowest that a search found in this cell.", "The ground state's band edges weren't searched for again with spin–orbit coupling, so its gap with that may be too wide."]}, "run_times": {"this_property": ["r²SCAN+U+rVV10 single point with electric field gradients (36 atoms, 200 k-points, spin-polarised): 2.0 min on 16 vCPUs (Intel Xeon).", "r²SCAN+U+rVV10 single point (36 atoms, 200 k-points, spin-polarised): 84 s on 16 vCPUs (AMD EPYC).", "Together these used 54 vCPU-minutes."]}}